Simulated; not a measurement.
{"formula": "WFeB", "space_group": "Pnma", "property": "Raman spectrum", "method": {"name": "harmonic modes at Γ, from force constants by displacements in r²SCAN", "program": "The DFT code, with our own scripts for the modes and their symmetries", "known_error": "In our tests on 8 metals, half of 23 measured Raman lines were met within 2.1%, but three were 13 to 15% off."}, "notes": ["Only a few kinds of bond are examined in naming a mode's motion, so it may also stretch others.", "The lines' areas aren't calculated.", "Scattering by magnons is left out.", "The k-points can move a metal's low modes far: in our tests a denser mesh raised one by half in one metal, and made a large imaginary one real in another.", "The values leave out spin–orbit coupling.", "The remaining notes are on the crystal's structure and ground state.", "r²SCAN puts the magnetic metals Cr, Fe and Co too low in energy beside many of their compounds, so one that has been made can seem unstable, most of all where that element is among its competing phases.", "r²SCAN can give a metal moments that are too large, or that the real one lacks, and can choose the wrong order."], "caution": "Some of these results are doubtful; see the notes after them.", "values": {"lines_allowed_by_symmetry": 18, "strongest_line_cm-1": null, "strongest_line_percent_of_area": null, "strongest_line_efficiency_1e-9_per_cm_per_sr": null, "total_efficiency_1e-9_per_cm_per_sr": null, "lines": [{"frequency_cm-1": 133, "symmetry": "B1g", "kinetic_energy_and_motion": "W 98%"}, {"frequency_cm-1": 135, "symmetry": "Ag", "kinetic_energy_and_motion": "W 96%"}, {"frequency_cm-1": 137, "symmetry": "B3g", "kinetic_energy_and_motion": "W 100%"}, {"frequency_cm-1": 150, "symmetry": "B2g", "kinetic_energy_and_motion": "W 96%"}, {"frequency_cm-1": 162, "symmetry": "Ag", "kinetic_energy_and_motion": "W 97%"}, {"frequency_cm-1": 168, "symmetry": "B2g", "kinetic_energy_and_motion": "W 97%"}, {"frequency_cm-1": 262, "symmetry": "Ag", "kinetic_energy_and_motion": "Fe 93%"}, {"frequency_cm-1": 263, "symmetry": "B1g", "kinetic_energy_and_motion": "Fe 95%"}, {"frequency_cm-1": 276, "symmetry": "B3g", "kinetic_energy_and_motion": "Fe 97%"}, {"frequency_cm-1": 293, "symmetry": "B2g", "kinetic_energy_and_motion": "Fe 96%"}, {"frequency_cm-1": 319, "symmetry": "B2g", "kinetic_energy_and_motion": "Fe 95%"}, {"frequency_cm-1": 324, "symmetry": "Ag", "kinetic_energy_and_motion": "Fe 93%"}, {"frequency_cm-1": 481, "symmetry": "Ag", "kinetic_energy_and_motion": "B 95%"}, {"frequency_cm-1": 488, "symmetry": "B2g", "kinetic_energy_and_motion": "B 98%; stretches Fe–B"}, {"frequency_cm-1": 545, "symmetry": "B2g", "kinetic_energy_and_motion": "B 98%; stretches Fe–B"}, {"frequency_cm-1": 552, "symmetry": "Ag", "kinetic_energy_and_motion": "B 92%; stretches Fe–B"}, {"frequency_cm-1": 567, "symmetry": "B1g", "kinetic_energy_and_motion": "B 94%; stretches Fe–B"}, {"frequency_cm-1": 568, "symmetry": "B3g", "kinetic_energy_and_motion": "B 98%; stretches Fe–B"}], "optical_modes_by_where_symmetry_allows_them": {"Raman": "6Ag + 3B1g + 6B2g + 3B3g", "infrared": "5B1u + 2B2u + 5B3u", "neither Raman nor infrared": "3Au"}}, "structure": {"cell": {"a": 5.798, "b": 3.145, "c": 6.884}, "sites": [["W", "4c", 0.0321, 0.25, 0.1695], ["Fe", "4c", 0.1398, 0.25, 0.5589], ["B", "4c", 0.2624, 0.25, 0.865]], "relaxed_in": "r²SCAN", "starting_structure": "a calculated one from the Materials Project"}, "ground_state": {"method": "r²SCAN", "program": "dft", "energy_above_hull_meV_per_atom": 14, "magnetic_order": "antiferromagnetic"}, "notes_on_the_results": {"notes": ["In r²SCAN the crystal has no gap, so any laser would be in resonance.", "A separate calculation of its harmonic spectrum, by frozen waves, found no imaginary mode at its own wavevectors."]}, "run_times": {"this_property": ["r²SCAN finite-difference Γ-point phonons with their ground state (12 atoms, 660 k-points, spin-polarised): 31 min on 16 vCPUs (Intel Xeon)."]}}